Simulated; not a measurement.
{"formula": "LaAgNb2O7", "space_group": "I-4m2", "property": "electric field gradients and quadrupole couplings", "method": {"name": "r²SCAN", "program": "dft", "known_error": "In our tests on 74 crystals, 83 quadrupole couplings of various elements lay typically 10% from the measured ones, and within 25% four times in five, though small ones can be far off."}, "notes": ["The gradients are for atoms at rest. Vzz is the tensor's principal value of largest size. A coupling is the size of eQVzz/h, for the isotope's tabulated quadrupole moment Q (Stone, IAEA, INDC(NDS)-0833, 2021). A site's number counts its element's sites in the structure's order.", "The remaining notes are on the crystal's structure and ground state.", "r²SCAN puts Cu's and Ag's filled d levels too high, so such a compound's gap is typically 0.8 to 1.5 eV too narrow, and can close."], "caution": "Some of these results are doubtful; see the notes after them.", "structure": {"cell": {"a": 3.888, "c": 21.438}, "sites": [["Ag", "2a", 0, 0, 0], ["La", "2c", 0, 0.5, 0.25], ["Nb", "4f", 0, 0.5, 0.6441], ["O", "2d", 0, 0.5, 0.75], ["O", "4e", 0, 0, 0.1633], ["O", "4e", 0, 0, 0.3354], ["O", "4f", 0, 0.5, 0.5609]], "relaxed_in": "r²SCAN", "starting_structure": "a calculated one from the Materials Project"}, "values": {"sites": {"Ag": {"Vzz_1e21_V_per_m2": 1.64, "asymmetry": 0.0}, "La": {"Vzz_1e21_V_per_m2": 3.59, "asymmetry": 0.0, "isotope": "139La", "quadrupole_coupling_size_MHz": 17.9, "highest_NQR_line_MHz": 3.84}, "Nb": {"Vzz_1e21_V_per_m2": -4.18, "asymmetry": 0.08, "Vzz_axis": "along c (towards a neighbouring O)", "isotope": "93Nb", "quadrupole_coupling_size_MHz": 32.4, "highest_NQR_line_MHz": 5.39}, "O1": {"Vzz_1e21_V_per_m2": 0.56, "asymmetry": 0.0, "isotope": "17O", "quadrupole_coupling_size_MHz": 0.348, "highest_NQR_line_MHz": 0.104}, "O2": {"Vzz_1e21_V_per_m2": -2.63, "asymmetry": 0.57, "isotope": "17O", "quadrupole_coupling_size_MHz": 1.63, "highest_NQR_line_MHz": 0.462}, "O3": {"Vzz_1e21_V_per_m2": -2.98, "asymmetry": 0.6, "isotope": "17O", "quadrupole_coupling_size_MHz": 1.84, "highest_NQR_line_MHz": 0.521}, "O4": {"Vzz_1e21_V_per_m2": 3.7, "asymmetry": 0.81, "isotope": "17O", "quadrupole_coupling_size_MHz": 2.29, "highest_NQR_line_MHz": 0.625}}}, "ground_state": {"method": "r²SCAN", "program": "dft", "energy_above_hull_meV_per_atom": 54, "magnetic_order": "none"}, "notes_on_the_results": {"notes": ["By Löwdin's projections, Nb's d orbitals hold 3.05 electrons, and dxy + dx²−y² − (dxz + dyz)/2 − dz² is −0.23, with z along the axis of Vzz. These counts move charge from anions to cations, so they compare only between sites with like neighbours, and to about 0.03 electron. A positive imbalance makes Vzz more positive, but uneven p orbitals, which aren't counted, often outweigh it.", "Where the asymmetry is near 1, Vzz's sign and axis say little."]}, "run_times": {"this_property": ["r²SCAN single point with electric field gradients (11 atoms, 256 k-points): 18 s on 4 vCPUs (AMD EPYC).", "r²SCAN single point (11 atoms, 256 k-points): 22 s on 4 vCPUs (AMD EPYC).", "Together these used 2.7 vCPU-minutes."]}}